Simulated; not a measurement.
{"formula": "Hf3ZrS8", "space_group": "R-3m", "property": "point defect", "of": {"defect": "interstitial H"}, "method": {"name": "r²SCAN+rVV10 supercell at one k-point, searched from several starting structures in PBEsol, corrected for its size, and set against HSE06's band edges", "program": "VASP 6.6.1, with our DFT code for the band edges and the permittivity, and pydefect 0.10.1 for the correction", "known_error": "Hydrogen's levels were 0.07 eV from measured ones on average in eight semiconductors; formation energies were 0.5 eV off for Schottky and Frenkel pairs, nearly all in halides, and a like calculation of neutral oxygen vacancies was 0.8 eV off."}, "notes": ["Charges from +1 to −1 were calculated, in a supercell of 48 atoms whose images lie 10.3 Å apart. There, at one mean-value k-point, away from Γ, VASP relaxed twelve defect structures with PBEsol, and then, with r²SCAN+rVV10, the best at each charge that the defect held. A relaxation stops, often at its first step in the second functional, once it is predicted to gain under 4 meV more in the first or 8 meV in the second, and that gain is counted. One that runs out of steps may have up to 50 meV left. The size correction (after Kumagai and Oba) uses a static permittivity of 5 to 38 by axis.", "The remaining notes are on the crystal's structure and ground state.", "The gap in r²SCAN+rVV10 is typically 20 to 30% too narrow, by our tests."], "caution": "Some of these results are doubtful; see the notes after them.", "structure": {"cell": {"a": 7.289, "c": 18.011}, "sites": [["Hf", "9d", 0.5, 0, 0.5], ["Zr", "3b", 0, 0, 0.5], ["S", "6c", 0, 0, 0.2463], ["S", "18h", 0.1653, 0.8347, 0.0868]], "relaxed_in": "r²SCAN+rVV10", "starting_structure": "a calculated one from the Alexandria database"}, "values": {"host_band_gap_eV": 1.7, "stable_charges": [1, 0, -1], "transition_levels": [{"charges": "+1/0", "above_valence_band_eV": 1.68, "below_conduction_band_eV": 0.02, "kind": "shallow donor"}, {"charges": "0/-1", "above_valence_band_eV": 1.68, "below_conduction_band_eV": 0.02}], "formation_energy_with_fermi_level_at_valence_band_top_eV": {"+1": -0.09, "0": 1.59, "-1": 3.28}, "formation_energy_with_fermi_level_in_mid_gap_eV": 0.77, "growth_for_these_energies": {"favours_the_defect": "most", "chemical_potentials_from_elements_at_0_K_eV": {"H": -0.71}, "in_equilibrium_with": ["H₂ gas at 1000 K and 1 bar"]}}, "ground_state": {"method": "r²SCAN+rVV10", "program": "our DFT code", "energy_above_hull_meV_per_atom": 8, "magnetic_order": "none"}, "notes_on_the_results": {"notes": ["Aligned by the mean electrostatic potential, HSE06's valence-band top lies 0.31 eV below r²SCAN+rVV10's, and its conduction-band bottom 0.18 eV above r²SCAN+rVV10's, whose gap is 1.21 eV with the supercell's settings. These values leave out spin–orbit coupling, which hardly changes the ground state's gap. Unless it is said below, a deep level stays put while those edges move, so its depth changes by that edge's shift.", "The level (+1/0) is shallow: no deeper state of its electron was found by a search that began in PBEsol, and a hydrogen-like model with a calculated band mass of 0.6 free-electron masses binds it by roughly 0.022 eV.", "At a charge of +1, it has 1 S at 1.36 Å. At a charge of −1, it has 1 Zr at 1.99 Å, 2 Hf at 2.04 Å and 2 S at 2.38 to 2.42 Å.", "H₂ is taken as no richer than at 1000 K and 1 bar, and all else is at 0 K. Steam and hydrogen's other gaseous compounds are counted only as solids at 0 K, so in a crystal that hydrogen reduces easily the true formation energy is higher. With the Fermi level less than 0.09 eV above the valence-band top its energy is below zero, so it would form until it had pushed the Fermi level back.", "The level (0/−1) lies so near the conduction-band bottom that the charge −1 may not be stable. Only its likeliest places were calculated, so a lower one may have been missed. Only the nearest neighbours are listed, so longer bonds may be left out."]}, "run_times": {"this_property": ["Our DFT code, r²SCAN single point, 2 runs (12 atoms): 9 s (50 k-points) and 12 s (5×5×5 k-mesh) on 4 vCPUs (AMD EPYC).", "Our DFT code, r²SCAN single point with band energies, 2 runs (12 atoms, 50 k-points): 11 s (bands at 11 k-points) and 16 s (bands at 33 k-points) on 4 vCPUs (AMD EPYC).", "Our DFT code, HSE06 single point with band energies (12 atoms, 4×4×4 k-mesh, bands at 1 k-point): 67 s on 16 vCPUs (AMD EPYC).", "Our DFT code, r²SCAN single point with band energies (12 atoms, 4×4×4 k-mesh, bands at 4 k-points): 7 s on 4 vCPUs (AMD EPYC).", "Our DFT code, r²SCAN DFPT Γ-point phonons, permittivity and Born charges with their ground state (12 atoms, 108 k-points, 6×6×6 k-mesh for the density and further k-points of its own for the field's response): 78 s on 16 vCPUs (AMD EPYC).", "pydefect, finite-size charge corrections, 12 runs: 2 to 3 s each on 4 vCPUs (AMD EPYC), summing to 27 s.", "Its runs, timed or not, include those on the perfect crystal, and any on an element, but not those behind its hull of competing phases."]}}